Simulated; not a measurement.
{"formula": "Li6Pt2O7", "space_group": "P-1", "property": "effective masses", "method": {"name": "r²SCAN without spin–orbit coupling or phonons, as the bare bands' conductivity masses, averaged over each edge's carriers at 300 K", "program": "The DFT code and BoltzTraP2 26.3.1"}, "notes": ["A carrier's mass is the harmonic mean over directions.", "The distance to the next band is the least at one k-point, among the states within 0.1 eV of the edge.", "Coordinates of k are in the reciprocal axes of the conventional cell.", "The remaining notes are on the crystal's structure and ground state.", "In our tests on compounds of Rh, Ir, Pd, Pt or Au with oxygen or a halogen, the gap in r²SCAN was typically 30 to 50% narrower than HSE06's, which may itself be too wide."], "caution": "Some of these results are doubtful; see the notes after them.", "values": {"electron_mass_mₑ": 5.1, "electron_masses_by_direction_mₑ": {"at 14° from [1−10]": 2.7, "at 13° from c": 6.1, "at 26° from [11−1]": 18}, "electron_density_of_states_mass_mₑ": 11, "effective_density_of_conduction_states_at_300_K_per_cm3": 9.2e+20, "conduction_bottom_at": "near k = (−0.24, 0.4, 0.07)", "distance_to_the_next_conduction_band_eV": 0.7, "hole_mass_mₑ": 5.4, "hole_masses_by_direction_mₑ": {"at 9° from the normal to the bc plane": 3.2, "at 9° from [011]": 7.5, "at 11° from [01−1]": 9.2}, "hole_density_of_states_mass_mₑ": 7.2, "effective_density_of_valence_states_at_300_K_per_cm3": 4.9e+20, "valence_top_at": "near k = (−0.44, 0.14, 0.35)", "distance_to_the_next_valence_band_eV": 0.12}, "structure": {"cell": {"a": 5.107, "b": 5.181, "c": 5.845, "alpha": 72.42, "beta": 89.21, "gamma": 79.67}, "sites": [["Li", "2i", 0.1287, 0.3048, 0.6867], ["Li", "2i", 0.1375, 0.2711, 0.1702], ["Li", "2i", 0.4243, 0.7233, 0.5536], ["Pt", "2i", 0.3684, 0.7523, 0.0646], ["O", "1a", 0, 0, 0], ["O", "2i", 0.237, 0.5159, 0.3654], ["O", "2i", 0.2752, 0.5084, 0.8768], ["O", "2i", 0.49, 0.9954, 0.2394]], "relaxed_in": "r²SCAN", "starting_structure": "a calculated one from the Open Quantum Materials Database"}, "ground_state": {"method": "r²SCAN", "program": "dft", "energy_above_hull_meV_per_atom": 52, "magnetic_order": "none"}, "notes_on_the_results": {"notes": ["HSE06 puts the conduction bottom at Γ, so the electrons' masses may differ from these.", "HSE06 puts the valence top at zone-boundary point k = (0.5, 0, −0.5), so the holes' masses may differ from these.", "The gap of these bands, 1.67 eV, is well under HSE06's with spin–orbit coupling, 2.95, so their edges may be other states than the real ones, or have other shapes."], "on_the_method": {"known_error": "We have no test on bands as narrow as its electrons' and holes', whose masses depend strongly on the functional, and whose real carriers often hop as small polarons."}}, "run_times": {"this_property": ["r²SCAN single point with band energies, 5 runs (15 atoms, 72 k-points): from 9 s (bands at 196 k-points) to 16 s (bands at 320 k-points) on 16 vCPUs (Intel Xeon), summing to 55 s.", "r²SCAN single point with band energies (15 atoms, 72 k-points, bands at 2 k-points): 9 s on 4 vCPUs (Intel Xeon).", "BoltzTraP2, band interpolation and Boltzmann transport (15 atoms, 4 bands, 547 irreducible k-points): 13 s on 4 vCPUs (AMD EPYC).", "Together these used 16 vCPU-minutes."]}}